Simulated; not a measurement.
{"formula": "KZnF3", "space_group": "Pm-3m", "property": "the electronic and static permittivities, Born charges and optical vibrations at Γ", "method": {"name": "the dielectric response, starting from the crystal as relaxed in BLYP", "program": "our DFT code", "run_in": "BLYP", "as_run": ["Our DFT code calculated the response to a field and the vibrations at Γ by perturbation theory in BLYP, for the relaxed crystal."], "by_quantity": ["birefringence: BLYP, of the electrons alone, at long wavelengths; in size", "refractive index: BLYP, of the electrons alone, at long wavelengths"], "in_general": "Perturbation theory gives the electronic permittivity and, except in most magnets, the Born charges. Where it can't take the ground state's functional, another stands in. Harmonic vibrations give the ions' part. Against measurements, r²SCAN's electronic permittivity was typically 5% off (HSE06's 2%), at worst 31% high or 66% low, and the top frequency 3%. Across 120 crystals, r²SCAN's static permittivity was typically 4% off below 20, and 21% above. Our DFT code gives the electrons' response and force constants. A repeat uses VASP. Our own scripts take slopes where runs give only forces or Berry phases, impose symmetry and sum rules, find the modes, and apply Gonze and Lee's formulas."}, "notes": ["Our DFT code calculated the response to a field and the vibrations at Γ by perturbation theory in BLYP, for the relaxed crystal."], "structure": {"cell": {"a": 4.162}, "sites": [["K", "1a", 0, 0, 0], ["Zn", "1b", 0.5, 0.5, 0.5], ["F", "3c", 0, 0.5, 0.5]], "relaxed_in": "BLYP", "starting_structure": "a measured one from the Crystallography Open Database"}, "values": {"electronic_permittivity": 2.35, "static_permittivity": 11.5, "refractive_index": 1.532, "birefringence": 0, "lowest_optical_vibration_at_Γ_in_cm⁻¹": 109, "highest_vibration_at_Γ_without_the_longitudinal_shift_in_cm⁻¹": 362, "highest_vibration_at_Γ_with_the_longitudinal_shift_in_cm⁻¹": 439}, "notes_on_the_results": {"notes": ["Electronic permittivity ε∞, with the ions held: 2.35. Well below the gap and above the vibrations, the mean gives a refractive index of 1.532.", "Born charges in e, as means over directions: K +1.19, Zn +2.36, F −1.18 (principal values −1.76, −0.89 and −0.89).", "Static permittivity, with the ions free and the cell held: 11.5. Of the 9.14 that the ions add to the mean, 4.71 comes from the vibration at 109 cm⁻¹ (kinetic energy 74% K and 20% F) and 3.79 from that at 172 cm⁻¹ (51% F and 47% Zn). The polar vibrations' mean frequency, weighted by what each adds and taken over inverse squares, is 131 cm⁻¹.", "Optical vibrations at Γ, without the longitudinal shift, in cm⁻¹: 109* (×3), 140 (×3), 172* (×3), 362* (×3). Those marked * are infrared-active. The lowest one's kinetic energy is 74% K and 20% F, and the highest one's 94% F. With the field that a long polar wave brings, the highest frequency in any direction is 439 cm⁻¹, and that vibration's kinetic energy is 79% F and 18% Zn."]}, "run_times": {"this_calculation": ["Our DFT code, BLYP DFPT Γ-point phonons, permittivity and Born charges with their ground state (5 atoms, 128 k-points): 19 s on 4 vCPUs (AMD EPYC)."]}}